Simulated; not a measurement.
{"formula": "C5H9Br3O2", "space_group": "P2_1/m", "property": "effective masses", "method": {"name": "r²SCAN+rVV10 without spin–orbit coupling or phonons, as the bare bands' conductivity masses, averaged over each edge's carriers at 300 K", "program": "The DFT code and BoltzTraP2 26.3.1"}, "notes": ["A carrier's mass is the harmonic mean over directions.", "The distance to the next band is the least at one k-point, among the states within 0.1 eV of the edge.", "Coordinates of k are in the reciprocal axes of the conventional cell.", "The remaining notes are on the crystal's structure and ground state.", "In a crystal of molecules, the gap in r²SCAN+rVV10 was typically 35 to 45% narrower than by G₀W₀ in our tests."], "caution": "Some of these results are doubtful; see the notes after them.", "structure": {"cell": {"a": 4.064, "b": 18.967, "c": 5.933, "beta": 106.84}, "sites": [["C", "2e", 0.0323, 0.25, 0.3684], ["C", "4f", 0.3461, 0.5202, 0.7674], ["C", "4f", 0.4949, 0.5724, 0.9631], ["H", "2e", 0.7619, 0.25, 0.3601], ["H", "4f", 0.0729, 0.5111, 0.7494], ["H", "4f", 0.235, 0.0834, 0.0238], ["H", "4f", 0.3512, 0.6218, 0.9324], ["H", "4f", 0.3733, 0.5397, 0.6005], ["O", "4f", 0.4734, 0.5454, 0.1836], ["Br", "2e", 0.058, 0.25, 0.0469], ["Br", "4f", 0.2388, 0.1654, 0.5334]], "relaxed_in": "r²SCAN+rVV10", "starting_structure": "a measured one from the Crystallography Open Database"}, "values": {"electron_mass_mₑ": 2.1, "electron_masses_by_direction_mₑ": {"at 9° from c": 1.1, "at 9° from the normal to the bc plane": 2.4, "along b": 18}, "electron_density_of_states_mass_mₑ": 2.6, "effective_density_of_conduction_states_at_300_K_per_cm3": 1.1e+20, "conduction_bottom_at": "zone-boundary point k = (0, 0, 0.5)", "distance_to_the_next_conduction_band_eV": 0.0, "hole_mass_mₑ": 3.7, "hole_masses_by_direction_mₑ": {"at 5° from a": 1.5, "along b": 9.2, "at 5° from the normal to the ab plane": 24}, "hole_density_of_states_mass_mₑ": 4.9, "effective_density_of_valence_states_at_300_K_per_cm3": 2.7e+20, "valence_top_at": "zone-boundary point k = (0.5, 0, 0)", "distance_to_the_next_valence_band_eV": 0.0}, "ground_state": {"method": "r²SCAN+rVV10", "program": "dft", "energy_above_hull_meV_per_atom": 257, "magnetic_order": "none"}, "notes_on_the_results": {"notes": ["The remaining notes are on the crystal's structure and ground state.", "Its volume ends 7% smaller than in the measured structure from which it began. The calculation leaves out thermal and zero-point expansion."], "on_the_method": {"known_error": "We have no test on crystals of molecules or on bands as narrow as its holes', whose masses depend strongly on the functional, and whose real carriers often hop as small polarons."}}, "run_times": {"this_property": ["r²SCAN+rVV10 single point with band energies, 5 runs (38 atoms, 20 k-points): from 9 s (bands at 54 k-points) to 58 s (bands at 320 k-points) on 16 vCPUs, summing to 2.5 min.", "BoltzTraP2, band interpolation and Boltzmann transport (38 atoms, 4 bands, 357 irreducible k-points): 5 s on 4 vCPUs (AMD EPYC).", "Together these used 40 vCPU-minutes."]}}